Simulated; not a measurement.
{"material": "amorphous Sn₅₀In₃₀Ge₂₀ oxide", "nominal_atomic_percent": {"Ge": 7.02, "In": 10.53, "O": 64.91, "Sn": 17.54}, "how_its_cells_were_made": "The learned potential PET-MAD-S 1.6 cooled 6 melts of about 98 atoms (starting temperature 3400 to 3800 K) at 76 to 84 K/ps, with its pressure corrected to DFT's, to 45% of their starting temperature, and then to 300 K in a few ps. VASP, in r²SCAN+rVV10 without spin, then relaxed each glass's atoms and volume at 0 K. Springs kept the hot anions from pairing. So fast a quench leaves more disorder than a real glass has, and the composition may really crystallise or unmix.", "cell": "Number 3 of 6. One cell's values scatter about the glass's.", "atoms_in_the_cell": {"Ge": 7, "In": 10, "O": 63, "Sn": 17}, "structure": {"method": "A learned potential's quench, last relaxed in r²SCAN+rVV10 by our DFT code.", "cubic_cell_side_angstrom": 10.794, "positions_angstrom": {"Ge": [[10.2, 10.15, 4.33], [3.59, 1.51, 6.01], [1.72, 3.91, 5.35], [2.83, 4.68, 9.28], [1.82, 9.87, 6.44], [7.53, 4.94, 3.58], [8.39, 1.94, 2.74]], "In": [[2.48, 6.72, 5.72], [9.57, 3.63, 0.47], [0.54, 6.63, 10.79], [4.58, 4.08, 3.61], [7.8, 6.8, 8.94], [5.74, 2.5, 1.12], [10.4, 4.65, 7.99], [10.72, 0.56, 1.29], [5.38, 5.16, 6.99], [8.8, 7.2, 5.75]], "O": [[3.81, 9.87, 2.02], [0.37, 9.81, 2.88], [0.82, 4.6, 1.39], [10.06, 2.33, 2.18], [1.09, 0.18, 7.6], [2.43, 8.41, 7.23], [5.78, 0.39, 0.18], [10.46, 6.94, 2.11], [3.17, 4.83, 4.85], [3.48, 4.72, 7.71], [8.85, 4.82, 2.17], [0.03, 7.91, 9.24], [1.97, 0.96, 1.6], [5.67, 2.87, 9.81], [0.75, 3.65, 3.94], [6.84, 6.89, 0.14], [9.35, 10.42, 7.78], [6.24, 4.21, 2.42], [3.27, 0.45, 9.88], [7.7, 9.1, 9.38], [5.4, 6.84, 8.85], [8.54, 2.6, 6.78], [8.97, 8.71, 0.8], [5.9, 2.96, 7.04], [0.47, 2.63, 7.86], [7.02, 0.98, 8.54], [9.05, 5.48, 4.64], [6.28, 4.63, 4.97], [5.66, 9.1, 4.63], [5.26, 10.0, 7.9], [3.47, 5.53, 10.66], [4.75, 2.17, 4.88], [10.31, 0.93, 5.07], [3.83, 3.11, 1.92], [9.29, 5.91, 10.6], [2.96, 8.06, 4.05], [7.07, 5.01, 8.16], [7.8, 2.35, 1.11], [1.8, 8.08, 1.03], [9.08, 3.47, 9.28], [2.05, 2.26, 5.69], [8.84, 9.02, 4.61], [0.47, 2.27, 10.62], [7.26, 0.33, 5.76], [6.63, 9.29, 2.14], [3.64, 1.63, 7.76], [8.22, 3.13, 4.08], [7.37, 8.09, 6.98], [7.33, 6.7, 3.13], [4.55, 6.85, 2.0], [0.88, 10.4, 10.31], [6.68, 1.31, 3.35], [3.2, 10.61, 5.65], [1.14, 5.22, 9.34], [0.84, 6.62, 4.31], [9.09, 0.28, 10.71], [0.57, 9.21, 5.42], [3.84, 8.54, 10.02], [2.8, 3.04, 9.99], [8.89, 0.17, 3.01], [4.47, 6.97, 6.36], [9.37, 6.35, 7.53], [1.05, 5.08, 6.45]], "Sn": [[10.07, 1.31, 6.96], [1.98, 2.92, 1.16], [10.58, 5.2, 3.24], [4.7, 8.48, 3.05], [4.35, 8.24, 7.94], [5.06, 1.0, 9.12], [9.89, 9.52, 9.64], [7.41, 10.03, 0.44], [8.41, 6.87, 1.43], [1.29, 8.04, 2.96], [1.69, 1.5, 9.11], [7.32, 3.05, 8.5], [6.83, 2.35, 5.39], [4.84, 6.92, 0.04], [7.31, 10.02, 7.51], [2.71, 9.86, 0.43], [7.16, 10.14, 3.92]]}}, "density": {"method": "The volume that VASP's r²SCAN+rVV10 gave after the learned potential's quench.", "known_error": "It was 4% from the measured density (root mean square) in 45 oxide glasses and dense films.", "g_per_cm3": 6.18}, "thermal_conductivity": {"method": "Calculated by the harmonic theory of Allen and Feldman, in r²SCAN+rVV10 without spin, by our plane-wave PAW DFT code. That relaxed the cell's atoms again at its volume, to 0.003 eV/Å, and found its force constants by perturbation theory, at 500 eV and Γ. They were interpolated to 4×4×4 wavevectors, with the long-ranged forces of the Born charges. A mode's diffusivity sums its couplings to the others by the heat flux, and we gave that sum's delta function a Gaussian's standard deviation of 1.1 meV, which is four spacings of the lower half of the modes. The modes have Bose–Einstein statistics, and the structure is frozen at every temperature. Anharmonicity, the long free paths of sound waves, any electrons' heat and a film's interfaces are left out.", "known_error": "It usually reads low, and it failed its check on films. For about 55 bulk oxide glasses at room temperature, it gave a median 0.8 of the measured value, and 0.65 to 1.1 for eight in ten. About a quarter of those were measured as diffusivities, which we multiplied by our own heat capacities. For 19 oxide and nitride films the median was 0.8 too, but that range was 0.5 to 1.6, and it predicted the changes between one laboratory's films no better than assuming none. In–Zn and In–Ga–Zn oxides read 0.45 to 0.75, and no oxide of Hf or Zr could be checked. Other temperatures are nearly unchecked, and the cold values can be much lower still, as Si₃N₄'s was at 100 K.", "at_300_k_w_per_m_k": 0.707, "along_x_y_and_z_at_300_k_w_per_m_k": [0.76, 0.653, 0.708], "by_temperature_w_per_m_k": {"100 K": 0.397, "150 K": 0.519, "200 K": 0.605, "250 K": 0.665, "300 K": 0.707, "400 K": 0.759, "500 K": 0.787, "600 K": 0.804}}, "dielectric_response": {"method": "Perturbation theory in r²SCAN+rVV10 by our DFT code, on a shifted 2×2×2 mesh, with the ions' part from the harmonic modes at Γ. One soft mode can dominate that part in a cell.", "known_error": "These weren't themselves checked against measurements. In 356 oxide cells both constants were a median 2% above those of a method in VASP, whose static constant erred by about 25% against measured oxides. That one was 1.6 to 1.8 times too high for five of nine films with much La or Zr, and only 0.4 to 0.6 of the four highest measured constants, those of Nb₂O₅, SrTa₂O₆, LaLuO₃ and a bismuth borate.", "electronic_dielectric_constant": 4.1, "static_dielectric_constant": 14.1, "mean_born_charges_e": {"Ge": 3.56, "In": 3.39, "O": -2.01, "Sn": 3.98}}, "run_times": ["r²SCAN+rVV10 relaxation, perturbation theory with a field and Allen–Feldman sums in our DFT code (97 atoms): 662 s on 16 vCPUs (AMD EPYC)."]}